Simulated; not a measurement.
{"formula": "Y4Sb2AsS", "space_group": "P2/m", "property": "relaxed structure and formation energy", "method": {"name": "r²SCAN+rVV10", "program": "dft"}, "notes": ["A learned potential took the relaxation's first steps, and DFT finished it. No distortion of lower symmetry was looked for, except any that an order of spins or orbitals brings, so the crystal may be unstable against one.", "The values with spin–orbit coupling rest on a further run, with no atom moved. All the others leave it out.", "The hull is built from a list of measured and predicted phases of these elements, in the same method. Most of those were relaxed by a learned potential and then loosely by DFT, which in a few left the potential's cell as it was.", "In our tests the cohesive energies of 22 transition metals missed by 0.4 eV per atom on average, and a compound carries its elements' errors in proportion.", "The states at the Fermi level are averaged over about 0.1 eV.", "A label such as Y1 counts that element's sites, in the structure's order.", "Our list of phases has no other structure of this formula, so none was compared."], "values": {"formation_energy_eV_per_atom": -1.718, "energy_above_hull_meV_per_atom": 36, "cohesive_energy_eV_per_atom": 5.36, "band_gap_eV": 0.0, "states_at_fermi_level_per_eV_per_atom": 0.23, "unenhanced_sommerfeld_coefficient_mJ_per_K2_per_mol_of_atoms": 0.55, "density_g_per_cm3": 5.63, "volume_Å3_per_atom": 26.02, "magnetic_order": "none", "formation_energy_with_spin_orbit_eV_per_atom": -1.719, "band_gap_with_spin_orbit_eV": 0.0, "states_at_fermi_level_with_spin_orbit_per_eV_per_atom": 0.24, "dimensions_of_bonding": 3, "is_polar": false, "nearest_neighbours_Å": {"Y–As": 2.89, "Y–S": 2.9, "Y–Sb": 3.03}, "neighbours": {"Y1": "1 S at 2.90 Å, 2 As at 2.90 Å and 3 Sb (1 at 3.03 and 2 at 3.04 Å)", "Y2": "1 As at 2.89 Å, 2 S at 2.90 Å and 3 Sb at 3.03 Å", "Sb1": "6 Y at 3.03 Å [octahedron, angles 87 to 93°]", "Sb2": "6 Y (2 at 3.03 and 4 at 3.04 Å) [octahedron]", "As": "6 Y (2 at 2.89 and 4 at 2.90 Å) [AsY₆ octahedron]", "S": "6 Y at 2.90 Å [SY₆ octahedron]"}, "lowest_mixture_of_other_formulas": [{"formula": "YSb", "space_group": "Fm-3m", "share_of_atoms": 0.5, "formation_energy_eV_per_atom": -1.405, "structure_is_from": "the Materials Project"}, {"formula": "Y3As2S", "space_group": "Immm", "share_of_atoms": 0.25, "formation_energy_eV_per_atom": -2.033, "structure_is_from": "Alexandria"}, {"formula": "Y3AsS2", "space_group": "Immm", "share_of_atoms": 0.25, "formation_energy_eV_per_atom": -2.174, "structure_is_from": "Alexandria"}], "energy_above_that_mixture_meV_per_atom": 36}, "structure": {"cell": {"a": 7.234, "b": 4.183, "c": 7.29, "beta": 109.3}, "sites": [["Y", "2m", 0.244, 0, 0.7327], ["Y", "2n", 0.255, 0.5, 0.2669], ["Sb", "1a", 0, 0, 0], ["Sb", "1e", 0.5, 0.5, 0], ["As", "1f", 0, 0.5, 0.5], ["S", "1g", 0.5, 0, 0.5]], "relaxed_in": "r²SCAN+rVV10", "before_relaxation": {"source": "a calculated one from the Alexandria database", "space_group": "P2/m", "cell": {"a": 7.268, "b": 4.203, "c": 7.331, "beta": 109.27}, "sites": [["Y", "2m", 0.244, 0, 0.7317], ["Y", "2n", 0.2559, 0.5, 0.2682], ["Sb", "1a", 0, 0, 0], ["Sb", "1e", 0.5, 0.5, 0], ["As", "1f", 0, 0.5, 0.5], ["S", "1g", 0.5, 0, 0.5]]}}, "notes_on_the_results": {"notes": ["Through its 2 As and 1 S, Y1 shares edges with 3 Y, and corners with 9 Y (Y–As/S–Y 92 to 180°). Through its 1 As and 2 S, Y2 shares edges with 3 Y, and corners with 9 Y (Y–As/S–Y 92 to 180°). That count leaves out Sb.", "The formation energy is relative to hcp Y (ferromagnetic in r²SCAN+rVV10, unlike the real metal; the moments lower that metal by about 40 meV per Y atom), rhombohedral Sb, grey As and orthorhombic S₈.", "No lower state came from starting with parallel spins."], "on_the_method": {"known_error": "On compounds with a large volume per atom in our tests, it missed measured formation enthalpies by 0.06 eV per atom and volumes by 1.7% on average. Its competing phases and elements may have used any of our builds. Put on one zero, their energies agreed within 0.13 meV per atom in nine of ten, but about one magnetic run in fifty ended in another state."}}, "run_times": {"relaxation_and_ground_state": ["The learned potential PET-MAD, first guess at the structure, which DFT may not use (8 atoms): 13 s on 4 vCPUs (AMD EPYC).", "r²SCAN+rVV10 single point, 2 runs (8 atoms): 10 s (144 k-points, light settings) and 18 s (48 k-points, spin-polarised) on 4 vCPUs (AMD EPYC).", "r²SCAN+rVV10 single point, 3 runs (8 atoms): from 6 s (144 k-points, spin-polarised, light settings) to 11 s (420 k-points) on 16 vCPUs (AMD EPYC), summing to 25 s.", "r²SCAN+rVV10 relaxation (8 atoms, 200 k-points, 5 steps): 10 s on 16 vCPUs (AMD EPYC).", "r²SCAN+rVV10 single point with band energies (8 atoms, 240 k-points, bands at 299 k-points): 13 s on 16 vCPUs (AMD EPYC).", "r²SCAN+rVV10 single point with density of states (8 atoms, 96 k-points, 768-point k-mesh for the density of states): 8 s on 16 vCPUs (AMD EPYC).", "r²SCAN+rVV10+SOC single point with density of states (8 atoms, 96 k-points, 768-point k-mesh for the density of states): 26 s on 16 vCPUs (AMD EPYC).", "Together these used 25 vCPU-minutes."]}}